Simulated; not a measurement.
{"film": "amorphous In–Ga–Zn oxide (In:Ga:Zn = 3:2:1)", "defect": "an oxygen vacancy", "method": "Plane-wave PAW DFT in VASP 6.6.1, with the potentials In_d, Ga_d_GW, Zn, O and H, at 450 eV, in a periodic amorphous cell of about 72 metal atoms, made self-consistent at the one k-point (¼, ¼, ¼). Each run begins with a rough one in PBEsol, which in a charged cell gives a BRMIX warning, as it starts from neutral atoms. Every run is a single point at a structure that r²SCAN relaxed in our DFT code, in a cell that a learned potential had quenched. A defect's structure is a minimum from a search about one site. It needn't be the lowest there, nor its charge the stable one. The cell has one defect for about 100 O, and a uniform background cancels any charge. Its O are matched to the perfect film's by the least movement, which also names any vacant site, and a distance from the defect is from the nearest of that site and its H. The O K edge is the absorption of X-rays by one O's 1s electron, in the dipole approximation, as the mean of three polarisations. The cell is made self-consistent, without spin, with a whole 1s electron or half of one taken from that O and from the cell, in the meta-GGA r²SCAN or LAK. With that density held, the empty levels are found at four special k-points. A line's energy is its level, plus the cost in total energy of the whole hole in the same functional, plus one constant for each method, which puts crystalline ZnO's highest peak at 537.6 eV, the median of seven published spectra, which span 1.1 eV. Lines are Gaussians, 1 eV wide at half height, and there are no vibrations or excitations of a second electron. Everything is for 528 to 548 eV. The edge is where the cross-section first reaches 0.25 Mb, the mean energy is weighted by it, and a peak is a maximum that stands out by 3% of the highest. An initial-state shift is the depth of r²SCAN's 1s level with no hole, less the mean in the perfect cell. For that, the levels of the half of the atoms that lie furthest from the defect are aligned with the perfect cell's. The O is the hydroxyl's, or at a vacancy the one within 4 Å whose level the vacancy changes most, up or down. It's compared with the O at the same site of the perfect film. A film's spectrum would be the mean over all its O. In, Ga and Zn count as bonded to O within 2.65, 2.35 and 2.5 Å, and to H within 2.45, 2.2 and 2.25, and H to O within 1.3.", "film's_making": "The film is modelled by 8 cubic, periodic and stoichiometric cells of 174 atoms, with no surface and no hydrogen of their own. A learned potential cooled each from a melt, at 10 K/ps from 1,900 to 700 K, at no pressure. r²SCAN relaxed the cells to zero pressure, though a cube keeps a shear stress of about 1 GPa, and aged them: it put a vacancy (neutral, and +2) or a proton at each O, or a hydride beside each metal atom, relaxed, undid that and relaxed again, and kept any form that was over 0.04 eV lower with no O–O or metal–metal bond. A wider search can still find lower ones. A sputtered or ALD film isn't made so, and its structure may differ.", "known_errors": "At three sites in r²SCAN with a whole hole, a 3×3×3 mesh in place of the four k-points changed the cross-section by 1% on average, and moved the edge and peaks by at most 0.1 eV, though a faint peak can come or go. No larger cell was tried, and no second code has repeated a spectrum.", "lab_check": "Six measured peaks of crystalline β-Ga₂O₃, In₂O₃ and Mg(OH)₂ were compared with our nearest ones. On the scale that we had fixed beforehand, from the highest peaks of ZnO and MgO, r²SCAN's with a whole hole were 1.0 eV off on average, or 30% of the peaks' spacing, which misses our bar of 15%. That matched different peaks of MgO, so after seeing the spectra we set the scale here on ZnO alone. On it the miss is 0.5 eV (15%) with a whole hole in either functional, which is no fresh test. Half a hole does as well on the oxides, but gives no separate first peak in the hydroxide. The heights weren't checked, and we found no measured spectrum of a film like these or of a defect.", "series": "O K edges: oxygen vacancies in amorphous In–Ga–Zn oxide (In:Ga:Zn = 3:2:1)", "cell": {"name": "cell 1, site 159", "atoms_with_no_defect": "In36 Ga24 Zn12 O102", "side_Å": 13.07, "film's_density_g/cm³": 6.15}, "charge": "0", "metals_about_the_vacant_site_in_the_perfect_film": "In2Ga2", "atoms_within_4_Å_of_the_defect_or_described_below,_by_their_numbers_in_this_cell,_xyz_in_Å": "the vacant site: 0.00 0.00 0.00; In 33: -1.30 1.55 -0.44; In 15: -0.48 -0.80 -1.86; Ga 45: 1.75 1.14 0.40; O 143: 1.61 -0.15 1.69; Ga 41: 0.92 -1.80 1.29; O 86: 0.54 2.49 0.52; O 93: 0.25 -2.64 -0.22; O 92: 2.31 0.60 -1.29; O 91: -0.70 -1.80 2.16; O 74: -2.74 -1.66 -0.56; O 88: -1.26 1.02 -2.98; In 29: -1.74 -2.93 0.68; O 116: -2.10 2.77 1.23; O 152: 0.93 -1.33 -3.39; O 114: -3.44 1.37 -0.89; Zn 62: -1.62 -0.71 3.42; In 13: -3.84 -0.21 0.44; O 99: -1.18 3.46 -1.37; O 111: 3.36 1.83 0.92", "about_this_form": ["In r²SCAN this form's highest filled level lies 0.3 to 0.7 eV under the conduction edge. "], "O": "atom 88", "is": "the most changed O within 4 Å", "neighbours_(and_how_many_O_each_metal_has)": "In at 2.16 Å (5 O), In at 2.17 Å (6 O), In at 2.28 Å (4 O), In at 2.59 Å (5 O)", "from_the_defect_Å": 3.4, "in_the_perfect_film": "In at 2.23 Å (5 O), In at 2.24 Å (6 O), In at 2.28 Å (6 O), In at 2.33 Å (5 O)", "moved_from_there_Å": 0.52, "initial-state_shift_in_r²SCAN_eV": -0.65, "of_which_the_change_from_the_perfect_film_eV": -0.34, "absorption_in_the_perfect_film": {"cross-section_in_Mb_at_every_0.5_eV_from_528_eV": {"r²SCAN, whole hole": "0.00 0.00 0.00 0.00 0.02 0.09 0.25 0.48 0.77 0.99 0.95 0.67 0.45 0.49 0.60 0.67 0.75 0.77 0.85 1.01 0.90 0.75 0.67 0.55 0.44 0.36 0.31 0.29 0.28 0.28 0.29 0.30 0.34 0.35 0.31 0.26 0.24 0.24 0.25 0.28 0.32", "r²SCAN, half a hole": "0.00 0.00 0.00 0.02 0.07 0.17 0.33 0.56 0.78 1.03 1.04 0.73 0.53 0.56 0.64 0.76 0.82 0.80 1.03 1.23 1.13 1.02 0.93 0.77 0.62 0.49 0.41 0.37 0.35 0.34 0.35 0.39 0.42 0.38 0.32 0.28 0.27 0.27 0.30 0.32 0.33", "LAK, whole hole": "0.00 0.00 0.00 0.00 0.03 0.12 0.29 0.50 0.77 0.93 0.88 0.65 0.48 0.52 0.61 0.66 0.73 0.74 0.80 0.94 0.84 0.69 0.64 0.55 0.44 0.37 0.32 0.29 0.29 0.29 0.28 0.30 0.33 0.35 0.31 0.26 0.25 0.24 0.25 0.28 0.31"}, "peaks_in_eV_(and_Mb)": {"r²SCAN, whole hole": "532.7 (1.01), 537.5 (1.01), 544.4 (0.36)", "r²SCAN, half a hole": "532.8 (1.09), 537.5 (1.23), 544.0 (0.42)", "LAK, whole hole": "532.6 (0.94), 537.5 (0.94), 544.4 (0.35)"}, "edge_eV": {"r²SCAN, whole hole": 531.0, "r²SCAN, half a hole": 530.78, "LAK, whole hole": 530.89}, "mean_energy_eV": {"r²SCAN, whole hole": 537.75, "r²SCAN, half a hole": 537.84, "LAK, whole hole": 537.75}}, "absorption_with_the_defect": {"cross-section_in_Mb_at_every_0.5_eV_from_528_eV": {"r²SCAN, whole hole": "0.00 0.00 0.01 0.08 0.19 0.30 0.42 0.52 0.61 0.65 0.69 0.65 0.60 0.57 0.58 0.61 0.60 0.71 0.93 0.92 0.72 0.61 0.56 0.53 0.48 0.42 0.38 0.35 0.31 0.30 0.33 0.35 0.34 0.31 0.30 0.31 0.30 0.26 0.28 0.31 0.34", "r²SCAN, half a hole": "0.00 0.02 0.09 0.18 0.27 0.40 0.48 0.53 0.64 0.82 0.87 0.77 0.67 0.64 0.68 0.65 0.60 0.75 1.09 1.13 0.92 0.81 0.77 0.72 0.63 0.54 0.48 0.40 0.36 0.38 0.41 0.40 0.37 0.35 0.36 0.35 0.31 0.30 0.32 0.35 0.37", "LAK, whole hole": "0.00 0.00 0.02 0.10 0.21 0.31 0.42 0.52 0.59 0.62 0.67 0.65 0.60 0.55 0.57 0.60 0.58 0.69 0.90 0.85 0.65 0.57 0.54 0.52 0.48 0.43 0.40 0.36 0.31 0.29 0.32 0.34 0.33 0.31 0.30 0.31 0.28 0.25 0.27 0.31 0.33"}, "peaks_in_eV_(and_Mb)": {"r²SCAN, whole hole": "533.0 (0.69), 537.2 (0.97), 543.6 (0.35)", "r²SCAN, half a hole": "532.8 (0.88), 535.1 (0.68), 537.3 (1.17), 543.2 (0.41)", "LAK, whole hole": "533.1 (0.68), 537.1 (0.92), 543.5 (0.34)"}, "edge_eV": {"r²SCAN, whole hole": 530.29, "r²SCAN, half a hole": 529.92, "LAK, whole hole": 530.18}, "mean_energy_eV": {"r²SCAN, whole hole": 537.82, "r²SCAN, half a hole": 537.75, "LAK, whole hole": 537.8}}, "change_from_the_perfect_film_eV": {"edge": {"r²SCAN, whole hole": -0.71, "r²SCAN, half a hole": -0.86, "LAK, whole hole": -0.71}, "mean energy": {"r²SCAN, whole hole": 0.06, "r²SCAN, half a hole": -0.09, "LAK, whole hole": 0.05}}, "run_times": ["r²SCAN ground state, with core levels and field gradients, in VASP, 2 runs (173 to 174 atoms): 678 to 734 s each on 16 vCPUs (AMD EPYC, Intel Xeon).", "r²SCAN single point with a core hole, and its absorption at that density, in VASP, 2 runs (173 to 174 atoms): 2,062 to 3,287 s each on 16 vCPUs (AMD EPYC, Intel Xeon).", "r²SCAN single point with half a core hole, and its absorption at that density, in VASP, 2 runs (173 to 174 atoms): 1,810 to 1,991 s each on 16 vCPUs (AMD EPYC, Intel Xeon).", "LAK single point with a core hole, and its absorption at that density, in VASP, 2 runs (173 to 174 atoms): 2,525 to 2,748 s each on 16 vCPUs (AMD EPYC, Intel Xeon).", "LAK ground state, with core levels and field gradients, in VASP, 2 runs (173 to 174 atoms): 845 to 875 s each on 16 vCPUs (AMD EPYC)."]}